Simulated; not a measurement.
{"formula": "Sr2ZnSn2OS6", "space_group": "P-42_1m", "property": "relaxed structure and ground state", "method": {"name": "r²SCAN+D4", "program": "dft", "in_general": "The crystal is relaxed with density functional theory in a plane-wave PAW code, using r²SCAN+D4, with spin. That is r²SCAN, a meta-GGA functional, with the D4 correction for dispersion forces. DFT starts from a learned potential's guess (PET-MAD or PET-OMat) where that lies near the starting structure, and from the starting structure too where the guess goes far. A few collinear magnetic orders are tried wherever a moment survives, and the relaxation keeps the starting symmetry unless such an order lowers it. All this is at 0 K, for perfectly ordered crystals, without zero-point energy, spin–orbit coupling or a Hubbard U. D4 adds an attraction between pairs of atoms, whose strength goes by their elements, their numbers of neighbours and their estimated charges, and a term for triples. For many elements the pairs' strength can change abruptly with the number of neighbours, which put steps of up to 40 meV per atom in the energies of their measured crystals as we scaled the cells. Such steps turned up with Be, Na, Mg, K, Ca, Cr, Mn, Fe, Co, Ni, Rb, Sr, Tc, Ru, Pd, In, Sn, Cs, Ba, Eu, Re, Os, Tl and Pb, though seldom with some of them. Smaller ones, of up to about 7 meV per atom, also turned up with some of the other elements, most often Mo and W."}, "notes": ["The dispersion term of r²SCAN+D4 can change abruptly with an atom's number of neighbours. As we scaled measured crystals' cells, this put steps of up to 14 meV per atom in the energies of some with Sr, and of up to 7 meV per atom in the energies of some with Sn. We didn't check this crystal or its elements' references for such a step. One could make its cell and energy wrong."], "structure": {"cell": {"a": 9.66, "c": 6.339}, "sites": [["Sr", "4e", 0.1567, 0.6567, 0.4907], ["Zn", "2a", 0, 0, 0], ["Sn", "4e", 0.3665, 0.8665, 0.9303], ["O", "2c", 0, 0.5, 0.211], ["S", "4e", 0.366, 0.866, 0.298], ["S", "8f", 0.0632, 0.1627, 0.2506]], "relaxed_in": "r²SCAN+D4", "starting_structure": "a measured one from the Crystallography Open Database", "before_relaxation": {"space_group": "P-42_1m", "cell": {"a": 9.664, "c": 6.33}, "sites": [["Sr", "4e", 0.1571, 0.6571, 0.4916], ["Zn", "2a", 0, 0, 0], ["Sn", "4e", 0.3664, 0.8664, 0.9294], ["O", "2c", 0, 0.5, 0.2106], ["S", "4e", 0.366, 0.866, 0.296], ["S", "8f", 0.0637, 0.1642, 0.2521]]}}, "values": {"volume_Å3_per_atom": 24.64, "density_g_per_cm3": 3.85, "formation_energy_eV_per_atom": -1.428, "band_gap_eV": 2.49, "least_direct_gap_eV": 2.53, "magnetic_order": "none"}, "measured": ["The calculation began from the structure of COD 1566786 (Cheng et al., Chemical Science, 2022, doi:10.1039/D2SC00099G)."], "notes_on_the_results": {"notes": ["Relaxed Sr₂ZnSn₂OS₆: space group P-42_1m, 24 atoms in the primitive cell, 24.64 Å³ per atom, 3.85 g/cm³", "Neighbours: Sr has 1 O at 2.78 Å and 7 S at 3.11 to 3.16 Å. Zn has 4 S at 2.32 Å [ZnS₄ tetrahedron, angles 93 to 118°]. Sn has 1 O at 2.03 Å and 3 S (1 at 2.33 and 2 at 2.38 Å) [SnOS₃ tetrahedron, angles 98 to 119°]. O has 2 Sn at 2.03 Å (128° apart) and 2 Sr at 2.78 Å. S1 has 1 Sn at 2.33 Å and 3 Sr (1 at 3.11 and 2 at 3.12 Å). S2 has 1 Zn at 2.32 Å, 1 Sn at 2.38 Å (Zn–S–Sn 108°) and 2 Sr at 3.14 and 3.16 Å. The shortest Sn–Sn distance is 3.65 Å, Zn–Sn 3.79 Å and Sr–Sn 3.88 Å.", "Formation energy: −1.428 eV per atom, from fcc Sr (space group Fm-3m, ferromagnetic in r²SCAN+D4, unlike the real metal; the moments lower it by about 8 meV per atom), hcp Zn (space group P6_3/mmc), grey Sn (space group Fd-3m), O₂ molecules and orthorhombic S₈ (space group Fddd).", "Magnetism: no moments survive from a start with parallel spins.", "Band gap (r²SCAN+D4): 2.49 eV, indirect, from M to Γ. The least direct gap is 2.53 eV, at Γ."]}, "run_times": {"this_calculation": ["The learned potential PET-MAD, first guess at the structure, which DFT may not use (24 atoms): 14 s on 4 vCPUs (AMD EPYC).", "r²SCAN+D4 single point, 2 runs (24 atoms): 34 s (16 k-points, spin-polarised) and 34 s (72 k-points) on 4 vCPUs (AMD EPYC).", "r²SCAN+D4 relaxation (24 atoms, 16 k-points, 5 steps): 24 s on 4 vCPUs (AMD EPYC).", "r²SCAN+D4 single point with band energies (24 atoms, 16 k-points, bands at 37 k-points): 14 s on 16 vCPUs (AMD EPYC).", "r²SCAN+D4 single point with band energies (24 atoms, 16 k-points, bands at 13 k-points): 28 s on 4 vCPUs (AMD EPYC).", "Together these used 13 vCPU-minutes."]}}